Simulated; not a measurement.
{"title": "BCl₃(g) → BCl₂* + Cl*, at an adatom and the nearest rest atom (bare Si and bare Si) on Si(111)-2×2 with adatoms", "sort": "dissociative adsorption", "process": "epitaxy on Si from the vapour, or its doping, pretreatment or contamination", "equation": "BCl₃(g) → BCl₂* + Cl*", "surface": "Si(111)-2×2 with adatoms: one adatom over a second-layer atom (the T4 site) and one rest atom in each 2×2 unit, as a model of the clean face's larger reconstruction. It is clean. The site is an adatom and the nearest rest atom (Si and Si), which are bare. In the equation, * marks a group on the surface.", "molecules": ["boron trichloride"], "series": [{"series": "dissociative adsorption, as the reaction changes (crystal: Si; face: (111)-2×2 with adatoms; cover of the other sites: none; at an adatom and the nearest rest atom (bare Si and bare Si))", "what_changes": "the reaction", "here": "BCl₃(g) → BCl₂* + Cl*"}, {"series": "dissociative adsorption, as the crystal changes (reaction: BCl₃(g) → BCl₂* + Cl*; face: (111)-2×2 with adatoms; cover of the other sites: none; site: an adatom and the nearest rest atom)", "what_changes": "the crystal", "here": "Si, at an adatom and the nearest rest atom (bare Si and bare Si)"}], "method": {"slab": "The slab has 8 atomic layers, and was built at the bulk's r²SCAN+rVV10 lattice constants. Its lowest two layers are held, as is the underside's ending of H. The top's reconstruction and cover were chosen, and weren't tested against others. For this record DFT relaxed all but the 36 held atoms of the slab's 111 (Si₉₉H₁₂), in a periodic cell of 13.31 by 13.31 Å at 60° (1.54 nm²) that is 30 Å high. Any DFT that went into making the slab beforehand, as for its lattice constants, was done in our DFT code, another plane-wave PAW code.", "dft": "Plane-wave PAW DFT in VASP 6.6.1, with a cutoff of 500 eV, a 2×2 mesh of k-points shifted from Γ by 0.5 and 0.5 of a step, Gaussian smearing of 0.02 eV and a dipole correction. Each gas is one molecule in a box, at the same cutoff. The PAW datasets are VASP's B_GW, Cl_h, H_GW and Si, whose projectors are applied in real space on slabs. Structures were converged on r²SCAN+rVV10's own forces, to 0.03 eV/Å unless a doubt says otherwise, by our optimiser, in which a learned potential only chooses the next point. Each energy is then a single point from a fresh start, with its total moment held at a whole number. Where a closed shell on a slab had orbitals that polarise easily, or a narrow gap, a start with opposed moments was tried too, and a triplet if that won, if the gap was narrow or, in r²SCAN+rVV10, if one atom had filled and empty levels close together. A molecule with a small gap was tried at other total moments. Other methods began from r²SCAN+rVV10's moments, and on a slab kept an open shell's total. The lowest state is given, and that search can miss a lower one. The values in HSE06-D3(BJ), rev-vdW-DF2 and RPBE are such single points on r²SCAN+rVV10's structures, and not those methods' own minima or saddles. RPBE has no dispersion term, so can put a state that dispersion binds, as it does a large adsorbed molecule, far too high. Short launches in RPBE start each run, seed its spins, and print the charges of r²SCAN+rVV10's orbitals, which they then hold still. Their energies and forces, of which VASP can warn, aren't used.", "search": "Paths were searched with the potential PET-MAD (PET-MAD-S 1.6, learned from r²SCAN without spin), with D3(BJ) added. From 4 choices of reacting atoms it relaxed 98 poses with the bonds half made, tried to climb from 8 of them to saddles, and drove the bonds from 10 other starts, and found 14 paths, repeats included. The choices were of these sorts: BCl₂ goes to the Si adatom and Cl to the Si rest atom; BCl₂ goes to the Si rest atom and Cl to the Si adatom. One of the lowest paths was then tried in DFT. Each saddle has a negative curvature in DFT, and was followed down on both sides. A lower path, or another reaction altogether, may exist. Any barrier between the gas and the path's start wasn't searched for in DFT.", "zero_point_terms": "They are harmonic, from the vibrations of 13 atoms at and around the reacting bonds, with all the others held. Each is for r²SCAN+rVV10's own states, and needn't suit a method whose value is between others. DFT's are from central differences of 0.03 Å, which soften the turning of an X–H, so that a free H₂'s or HF's reads up to about 200i cm⁻¹. "}, "known_errors": ["This sort of step missed our check against measurements. Against 3 measured activation energies of hydrides' and HCl's sticking on Si(001) and Ge(001), with zero-point terms added and the lowest of our mechanisms for each, r²SCAN+rVV10 was off by 0.33 eV on average (98% of their mean size), and too low in each. On the same structures the error was 0.26 eV (77%) in HSE06-D3(BJ), 0.21 eV (62%) in rev-vdW-DF2, 0.19 eV (57%) in RPBE. An apparent activation energy of sticking is only a rough measure of the saddle's energy from the gas. These checks, and any counts of repeated searches, are from calculations in our DFT code, another code. On our DFT code's structures for 81 cases, VASP's barriers and energies differed from that code's by a mean 0.016 eV in r²SCAN+rVV10 (1.4% of their mean size), by 0.009 eV or less in HSE06-D3(BJ) and RPBE (under 1%), and by 0.031 eV in rev-vdW-DF2 (3%). In the 38 quickest of 64 cases that were repeated whole, r²SCAN+rVV10's values differed by a median 0.013 eV (1%). But three of those searches ended with another path or site, and had values up to fourfold, or 1.5 eV, apart.", "In 94 random steps of this kind, a second search with two to four times the tries found a path more than 0.1 eV lower, or one with no barrier, in 6, where barriers averaged 1.0 eV. Six slower ones hadn't ended, and neither search can find a mechanism that wasn't among its routes.", "In our DFT code, a finer k-mesh moved barriers and reaction energies by under 0.01 eV on average (under 1%), and by 0.17 eV at most.", "Energies are electronic ones, extrapolated to no smearing, with no zero-point, thermal or entropy terms and no spin–orbit coupling. They hold for this slab and coverage, and the slab's size wasn't varied for this case."], "reacting_bonds": {"site_and_mechanism": "BCl₂ goes to the Si rest atom and Cl to the Si adatom", "bonds_to_form": ["B112–Si3", "Cl113–Si110"], "bonds_to_break": ["B112–Cl113"]}, "outcome": "One saddle was found on the path.", "values": [{"quantity": "barrier", "definition": "The energy of the saddle less that of the path's start.", "eV": {"r²SCAN+rVV10": 0.22, "HSE06-D3(BJ)": 0.22, "rev-vdW-DF2": 0.21, "RPBE": 0.18}, "agreement": "The slab's 3 methods with dispersion span 0.01 eV, or 5% of r²SCAN+rVV10's value.", "zero_point_term_to_add_eV": {"r²SCAN+rVV10": -0.01}}, {"quantity": "saddle's energy from the gas", "definition": "The energy of the saddle less that of the reactants apart. It's negative where the saddle lies below the gas's level.", "eV": {"r²SCAN+rVV10": -1.17, "HSE06-D3(BJ)": -1.34, "rev-vdW-DF2": -1.19, "RPBE": -0.27}, "agreement": "The slab's 3 methods with dispersion agree on the sign, and span 0.17 eV, or 15% of r²SCAN+rVV10's value. RPBE, without dispersion, has the same sign as r²SCAN+rVV10.", "zero_point_term_to_add_eV": {"r²SCAN+rVV10": 0.0}}, {"quantity": "reverse barrier", "definition": "The energy of the saddle less that of the path's end.", "eV": {"r²SCAN+rVV10": 0.95, "HSE06-D3(BJ)": 0.99, "rev-vdW-DF2": 0.77, "RPBE": 1.05}, "agreement": "The slab's 3 methods with dispersion span 0.22 eV, or 23% of r²SCAN+rVV10's value.", "zero_point_term_to_add_eV": {"r²SCAN+rVV10": -0.04}}, {"quantity": "adsorption energy", "definition": "The energy of the path's start less that of the reactants apart. It's negative where the gas binds. In that state Si3–B112 formed already, though none of the step's bonds has parted. Only places near the reacting sites were searched.", "eV": {"r²SCAN+rVV10": -1.39, "HSE06-D3(BJ)": -1.55, "rev-vdW-DF2": -1.4, "RPBE": -0.44}, "agreement": "The slab's 3 methods with dispersion agree on the sign, and span 0.16 eV, or 12% of r²SCAN+rVV10's value. RPBE, without dispersion, has the same sign as r²SCAN+rVV10.", "zero_point_term_to_add_eV": {"r²SCAN+rVV10": 0.01}}, {"quantity": "reaction energy", "definition": "The energy of the path's end less that of the reactants apart. It's negative where the step releases energy. The product is the minimum in which this path ends, and may not be the lowest.", "eV": {"r²SCAN+rVV10": -2.13, "HSE06-D3(BJ)": -2.33, "rev-vdW-DF2": -1.95, "RPBE": -1.32}, "agreement": "The slab's 3 methods with dispersion agree on the sign, and span 0.38 eV, or 18% of r²SCAN+rVV10's value. RPBE, without dispersion, has the same sign as r²SCAN+rVV10.", "zero_point_term_to_add_eV": {"r²SCAN+rVV10": 0.04}}], "rate_constants": {"about": "log₁₀ of rates in s⁻¹ over one saddle at one site, by harmonic transition-state theory. Each takes its method's energies, and r²SCAN+rVV10's quantum vibrations of the atoms that the zero-point terms cover, with those under 50 cm⁻¹ raised to that. The spread is that of the methods with dispersion. It isn't the whole error, since tunnelling, other paths, anharmonic motion and the other atoms' entropy are left out. None is given where a barrier is too low for the theory, or from a molecule that the method binds by under 3kT. They haven't been checked against measurements, and aren't rates of growth or etching.", "tables": [{"of": "From the path's start over the saddle. The molecule can desorb instead, so this doesn't rank gases by how readily they react.", "rates": [{"celsius": 400, "log10_per_second": {"r²SCAN+rVV10": 11.0, "HSE06-D3(BJ)": 11.0, "rev-vdW-DF2": 11.0, "RPBE": 11.3}, "spread_in_decades": 0.0}, {"celsius": 600, "log10_per_second": {"r²SCAN+rVV10": 11.3, "HSE06-D3(BJ)": 11.4, "rev-vdW-DF2": 11.4, "RPBE": 11.6}, "spread_in_decades": 0.1}, {"celsius": 800, "log10_per_second": {"r²SCAN+rVV10": 11.6, "HSE06-D3(BJ)": 11.6, "rev-vdW-DF2": 11.6, "RPBE": 11.8}, "spread_in_decades": 0.0}, {"celsius": 1000, "log10_per_second": {"r²SCAN+rVV10": 11.7, "HSE06-D3(BJ)": 11.8, "rev-vdW-DF2": 11.8, "RPBE": 11.9}, "spread_in_decades": 0.1}]}, {"of": "Backwards from the path's end over the saddle.", "rates": [{"celsius": 400, "log10_per_second": {"r²SCAN+rVV10": 5.4, "HSE06-D3(BJ)": 5.2, "rev-vdW-DF2": 6.8, "RPBE": 4.7}, "spread_in_decades": 1.6}, {"celsius": 600, "log10_per_second": {"r²SCAN+rVV10": 7.0, "HSE06-D3(BJ)": 6.8, "rev-vdW-DF2": 8.1, "RPBE": 6.5}, "spread_in_decades": 1.3}, {"celsius": 800, "log10_per_second": {"r²SCAN+rVV10": 8.1, "HSE06-D3(BJ)": 7.9, "rev-vdW-DF2": 8.9, "RPBE": 7.6}, "spread_in_decades": 1.0}, {"celsius": 1000, "log10_per_second": {"r²SCAN+rVV10": 8.8, "HSE06-D3(BJ)": 8.6, "rev-vdW-DF2": 9.5, "RPBE": 8.4}, "spread_in_decades": 0.9}]}]}, "notes": ["HSE06-D3(BJ)'s exact exchange is on VASP's coarser grid (PRECFOCK = Fast). "], "states": {"about": "All of these are r²SCAN+rVV10's, unless a key names another method. An atom's number is its place in the cell, and a bonded neighbour is any atom within about 1.3 times the sum of the covalent radii, which at a saddle can be a mere contact. Energies count from the surface before the step, with any arriving gas far away. An imaginary wavenumber is from DFT's curvature along a direction that the optimiser's model gave, so its size is roughly a lower limit. A slab's gap and edges are those of the whole thin slab at its k-points, surface states and underside included, so they aren't the material's own. Those points omit Γ, so they can overstate even the slab's gap, and serve only to compare states. Where a molecule has no bound empty level, its LUMO is a state of its box. The dipole is the whole cell's, and is positive where its positive end is on top. Bader's charges are left out where their basins were doubtful, and on a slab with covalent bonds between like atoms, where their signs can mislead. Hirshfeld's are on another scale, and are usually several times smaller. ", "in_order": [{"state": "the surface before the step", "is": "a minimum", "bonded_neighbours_Å": {"Si3": "Si17 2.35, Si15 2.35, Si14 2.35", "Si110": "Si16 2.40, Si2 2.47, Si4 2.47, Si6 2.47"}, "hirshfeld_charges_e": {"Si3": -0.12, "Si110": 0.06}, "gap_eV": {"r²SCAN+rVV10": 0.78, "HSE06-D3(BJ)": 1.11}, "band_edges_from_the_vacuum_eV": {"r²SCAN+rVV10": {"highest_filled": -5.12, "lowest_empty": -4.34}, "HSE06-D3(BJ)": {"highest_filled": -5.26, "lowest_empty": -4.16}}, "dipole_e_Å": -0.23}, {"state": "the arriving gas", "is": "a molecule of BCl₃", "lengths_Å": {"B112–Cl113": 1.74}, "bonded_neighbours_Å": {"B112": "Cl114 1.74, Cl113 1.74, Cl115 1.74", "Cl113": "B112 1.74"}, "hirshfeld_charges_e": {"B112": 0.16, "Cl113": -0.05}, "homo_lumo_gap_eV": {"r²SCAN+rVV10": 5.67, "HSE06-D3(BJ)": 6.54}}, {"state": "the path's start", "is": "a minimum", "energy_eV": -1.39, "lengths_Å": {"B112–Si3": 2.08, "Cl113–Si110": 4.16, "B112–Cl113": 1.86}, "bonded_neighbours_Å": {"Si3": "B112 2.08, Si15 2.34, Si17 2.34, Si14 2.34", "Si110": "Si16 2.42, Si2 2.45, Si6 2.46, Si4 2.48", "B112": "Cl113 1.86, Cl115 1.86, Cl114 1.86, Si3 2.08", "Cl113": "B112 1.86"}, "hirshfeld_charges_e": {"Si3": 0.0, "Si110": 0.1, "B112": 0.01, "Cl113": -0.14}, "gap_eV": {"r²SCAN+rVV10": 0.78, "HSE06-D3(BJ)": 1.11}, "dipole_e_Å": -0.88}, {"state": "the saddle", "is": "a saddle", "energy_eV": -1.17, "lengths_Å": {"B112–Si3": 2.06, "Cl113–Si110": 2.48, "B112–Cl113": 2.1}, "angles_deg": {"Cl113–B112–Si3": 111, "B112–Cl113–Si110": 122}, "bonded_neighbours_Å": {"Si3": "B112 2.06, Si14 2.34, Si17 2.34, Si15 2.36", "Si110": "Si2 2.41, Si6 2.41, Si16 2.53, Si4 2.71, Cl113 2.48", "B112": "Cl115 1.82, Cl114 1.82, Cl113 2.10, Si3 2.06", "Cl113": "B112 2.10, Si110 2.48"}, "hirshfeld_charges_e": {"Si3": 0.0, "Si110": 0.09, "B112": 0.03, "Cl113": -0.08}, "gap_eV": {"r²SCAN+rVV10": 0.76, "HSE06-D3(BJ)": 1.08}, "dipole_e_Å": -0.63}, {"state": "the path's end", "is": "a minimum", "energy_eV": -2.13, "lengths_Å": {"B112–Si3": 2.02, "Cl113–Si110": 2.07, "B112–Cl113": 4.4}, "bonded_neighbours_Å": {"Si3": "B112 2.02, Si14 2.34, Si17 2.34, Si15 2.35", "Si110": "Cl113 2.07, Si2 2.46, Si6 2.46, Si4 2.47, Si16 2.64", "B112": "Cl114 1.75, Cl115 1.75, Si3 2.02", "Cl113": "Si110 2.07"}, "hirshfeld_charges_e": {"Si3": 0.0, "Si110": 0.1, "B112": 0.08, "Cl113": -0.13}, "gap_eV": {"r²SCAN+rVV10": 0.7, "HSE06-D3(BJ)": 1.01}, "dipole_e_Å": -0.33}]}, "structures": {"about": "Positions in Å of the reacting groups and the atoms that hold them, with the vacuum along +z. The slab is periodic in its plane, so two bonded atoms may be printed a cell apart. The minima and saddles are r²SCAN+rVV10's.", "the path's start": "Si2 8.95 0.10 17.58; Si3 5.55 1.93 17.87; Si4 12.10 1.93 17.58; Si6 8.95 3.75 17.59; Si14 6.63 0.05 17.01; Si15 3.38 1.93 17.01; Si16 10.00 1.93 16.45; Si17 6.63 3.81 17.01; Si110 9.97 1.92 18.87; B112 5.54 1.92 19.95; Cl113 6.47 0.42 20.53; Cl114 3.76 1.86 20.51; Cl115 6.36 3.48 20.54", "the saddle": "Si2 8.95 0.10 17.54; Si3 5.63 1.92 17.90; Si4 12.04 1.92 17.63; Si6 8.94 3.75 17.54; Si14 6.64 0.02 16.99; Si15 3.41 1.92 17.09; Si16 10.00 1.93 16.44; Si17 6.63 3.83 16.99; Si110 9.66 1.92 18.94; B112 5.79 1.92 19.96; Cl113 7.80 1.91 20.57; Cl114 5.12 0.40 20.70; Cl115 5.13 3.44 20.71", "the path's end": "Si2 9.00 0.16 17.63; Si3 5.58 1.92 17.78; Si4 12.00 1.92 17.64; Si6 9.00 3.69 17.64; Si14 6.68 0.01 17.01; Si15 3.35 1.93 17.03; Si16 9.98 1.92 16.41; Si17 6.68 3.84 17.01; Si110 9.97 1.92 19.04; B112 5.69 1.92 19.80; Cl113 9.88 1.92 21.11; Cl114 5.78 0.42 20.69; Cl115 5.73 3.42 20.70"}, "run_times": ["relaxations with the learned potential PET-MAD and D3(BJ) (111 atoms): 51 s on 8 vCPUs (AMD EPYC).", "search for the step's paths with the learned potential PET-MAD and D3(BJ) (115 atoms): 780 s on 16 vCPUs (AMD EPYC).", "r²SCAN+rVV10 relaxation in VASP, with the learned potential PET-MAD choosing the steps, 3 runs (111 to 115 atoms): 1,614 to 3,068 s each on 32 vCPUs (AMD EPYC).", "r²SCAN+rVV10 single point in VASP, after a rough start in RPBE, 6 runs (111 to 115 atoms): 579 to 1,038 s each on 32 vCPUs (AMD EPYC, Intel Xeon).", "r²SCAN+rVV10 relaxation of a molecule in VASP, with the learned potential PET-MAD choosing the steps (4 atoms): 116 s on 8 vCPUs (AMD EPYC).", "r²SCAN+rVV10 single point of a molecule in VASP, after a rough start in RPBE (4 atoms): 138 s on 8 vCPUs (AMD EPYC).", "r²SCAN+rVV10 search for saddles and their ends in VASP, with the learned potential PET-MAD choosing the steps (115 atoms): 25,403 s on 32 vCPUs (AMD EPYC).", "rev-vdW-DF2 single point of a molecule in VASP, after a rough start in RPBE (4 atoms): 56 s on 8 vCPUs (AMD EPYC).", "RPBE single point of a molecule in VASP, after a rough start in RPBE (4 atoms): 21 s on 8 vCPUs (AMD EPYC).", "HSE06-D3(BJ) single point of a molecule in VASP, after a rough start in RPBE (4 atoms): 39 s on 8 vCPUs (AMD EPYC).", "rev-vdW-DF2 single point in VASP, after a rough start in RPBE, 4 runs (111 to 115 atoms): 442 to 674 s each on 32 vCPUs (AMD EPYC).", "RPBE single point in VASP, after a rough start in RPBE, 4 runs (111 to 115 atoms): 174 to 297 s each on 32 vCPUs (AMD EPYC, Intel Xeon).", "HSE06-D3(BJ) single point in VASP, after a rough start in RPBE, 4 runs (111 to 115 atoms): 2,465 to 6,599 s each on 32 vCPUs (AMD EPYC, Intel Xeon).", "r²SCAN+rVV10 force constants by finite differences in VASP, 4 runs (111 to 115 atoms): 13,526 to 24,753 s each on 32 vCPUs (AMD EPYC, Intel Xeon).", "r²SCAN+rVV10 force constants by finite differences in VASP (4 atoms): 828 s on 8 vCPUs (AMD EPYC)."]}